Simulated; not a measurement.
{"formula": "HgC4N2H4Cl2", "space_group": "Imma", "property": "relaxed structure and formation energy", "method": {"name": "r²SCAN+rVV10", "program": "dft", "known_error": "On molecular and organic crystals with hydrogen in our tests, none with a Hubbard U, it put 14 formation energies 0.1 eV per atom below their measured enthalpies, and made volumes 5% too small, on average. Its competing phases and elements may have used any of our builds. Put on one zero, their energies agreed within 0.13 meV per atom in nine of ten, but about one magnetic run in fifty ended in another state."}, "notes": ["The values with spin–orbit coupling rest on a further run, with no atom moved. All the others leave it out.", "The hull is built from a list of measured and predicted phases of these elements, in the same method. Most of those were relaxed by a learned potential and then loosely by DFT, which in a few left the potential's cell as it was.", "The formation energy leaves out zero-point energy, which matters with so much hydrogen.", "An organic compound can lie far above the hull and still keep, since its bonds change only over high barriers.", "A label such as C1 counts that element's sites, in the structure's order.", "Another structure of this formula may hold other molecules, as an isomer does, and then isn't a form of the same compound.", "The gap in r²SCAN+rVV10 is typically 20 to 30% too narrow, by our tests."], "caution": "Some of these results are doubtful; see the notes after them.", "structure": {"cell": {"a": 7.142, "b": 7.239, "c": 12.899}, "sites": [["Hg", "4c", 0.25, 0.25, 0.25], ["C", "8i", 0.0964, 0.25, 0.5979], ["C", "8i", 0.1868, 0.25, 0.5022], ["N", "8i", 0.0923, 0.25, 0.4137], ["H", "8i", 0.1769, 0.25, 0.6688], ["H", "8i", 0.1622, 0.25, 0.0052], ["Cl", "8h", 0, 0.0044, 0.1749]], "relaxed_in": "r²SCAN+rVV10", "before_relaxation": {"source": "a measured one from the Crystallography Open Database", "space_group": "Imma", "cell": {"a": 7.167, "b": 7.458, "c": 13.136}, "sites": [["Hg", "4c", 0.25, 0.25, 0.25], ["C", "8i", 0.0948, 0.25, 0.5937], ["C", "8i", 0.1834, 0.25, 0.4996], ["N", "8i", 0.0931, 0.25, 0.4123], ["H", "8i", 0.1625, 0.25, 0.6542], ["H", "8i", 0.1869, 0.25, 0.0019], ["Cl", "8h", 0, 0.0122, 0.1804]]}}, "values": {"formation_energy_eV_per_atom": -0.131, "energy_above_hull_meV_per_atom": 312, "cohesive_energy_eV_per_atom": 4.22, "band_gap_eV": 2.46, "gap_is_direct": false, "least_direct_gap_eV": 2.59, "density_g_per_cm3": 3.5, "volume_Å3_per_atom": 12.83, "magnetic_order": "none", "formation_energy_with_spin_orbit_eV_per_atom": -0.129, "band_gap_with_spin_orbit_eV": 2.42, "least_direct_gap_with_spin_orbit_eV": 2.56, "dimensions_of_bonding": 1, "is_polar": false, "nearest_neighbours_Å": {"C–H": 1.08, "N–N": 1.32, "Hg–N": 2.39, "Hg–Cl": 2.7}, "neighbours": {"Hg": "2 N at 2.39 Å (180° apart) and 4 Cl at 2.70 Å [HgN₂Cl₄ octahedron, angles 82 to 98°]", "C1": "1 H at 1.08 Å and 2 C at 1.38 and 1.39 Å (C–C–C 118°)", "C2": "1 H at 1.08 Å, 1 N at 1.33 Å and 1 C at 1.39 Å (N–C–C 122°)", "N": "1 N at 1.32 Å, 1 C at 1.33 Å (N–N–C 121°) and 1 Hg at 2.39 Å", "H1 and H2": "1 C at 1.08 Å", "Cl": "2 Hg at 2.70 Å (83° apart)"}, "shortest_distances_of_other_pairs_Å": {"Hg–Hg": 3.57}, "lowest_mixture_of_other_formulas": [{"formula": "NH4Cl", "space_group": "P-43m", "share_of_atoms": 0.462, "formation_energy_eV_per_atom": -0.706, "structure_is_from": "the Materials Project"}, {"formula": "C", "share_of_atoms": 0.308}, {"formula": "HgCl", "space_group": "I4/mmm", "share_of_atoms": 0.154, "formation_energy_eV_per_atom": -0.738, "structure_is_from": "the Materials Project"}, {"formula": "N2", "space_group": "P4_2/mnm", "share_of_atoms": 0.077, "formation_energy_eV_per_atom": -0.047, "structure_is_from": "the Materials Project"}], "energy_above_that_mixture_meV_per_atom": 312}, "measured": ["Measured at an unlisted temperature: a = 7.167 Å, b = 7.458 Å and c = 13.136 Å (Nockemann and Meyer, Acta Crystallographica E, 2004; COD 2203717). The relaxed volume is 5.0% smaller. In the measured cell, the relaxed fractional coordinates put every atom but H within 0.10 Å of its measured place, and every H within 0.22 Å. A measured place of H is often rough, above all where it was found with X-rays, which hardly see H and put it too near the atom that it is bonded to.", "Measured: volume 13.50 Å³/atom (293 K, diffraction)."], "notes_on_the_results": {"notes": ["DFT reaches this structure both by itself and after a learned potential has taken the relaxation's first steps. No distortion of lower symmetry was looked for, except any that an order of spins or orbitals brings, so the crystal may be unstable against one.", "In a separate calculation of its elastic constants at 0 K, a strain lowered the structure's energy, so it came out mechanically unstable. These values are for it undistorted.", "Its volume ends 5% smaller than in the measured structure from which it began. The calculation leaves out thermal and zero-point expansion.", "Through its 2 N and 4 Cl, Hg shares edges with 2 Hg. That count leaves out C.", "The strongest bonds, judged by their lengths, form chains, and the shortest contact between those is H–H at 2.34 Å. Between atoms other than H it is C–Cl at 3.53 Å.", "The formation energy is relative to solid Hg, graphite, N₂ molecules, H₂ molecules and Cl₂ molecules.", "Another structure of this formula, a measured one (COD 2203719) in space group C2/m, lies 53 meV per atom below the crystal. That structure has a formation energy of −0.184 eV per atom and 12.8 Å³ per atom, and is listed with 13 atoms in its primitive cell. On its own mesh of k-points, that structure's gap is 2.5 eV in r²SCAN+rVV10.", "No moments survive from a start with parallel spins.", "The band gap is indirect, from the zone-boundary point k = (0, 0, 1) to the zone-boundary point k = (0.5, 0, 0.5). The least direct gap lies at a point near k = (0.27, 0, 0). Here k is in the reciprocal axes of the conventional cell."]}, "run_times": {"relaxation_and_ground_state": ["The learned potential PET-MAD, first guess at the structure, which DFT may not use (26 atoms): 17 s on 4 vCPUs (AMD EPYC).", "r²SCAN+rVV10 single point, 2 runs (26 atoms, 32 k-points, spin-polarised): 8 s each on 16 vCPUs (AMD EPYC).", "r²SCAN+rVV10 single point (26 atoms, 16 k-points): 8 s on 4 vCPUs (AMD EPYC).", "r²SCAN+rVV10 relaxation, 4 runs (26 atoms): from 7 s (16 k-points, 3 steps) to 17 s (32 k-points, 9 steps) on 16 vCPUs (AMD EPYC), summing to 41 s.", "r²SCAN+rVV10 single point with band energies, 2 runs (26 atoms, 32 k-points): 9 s (bands at 31 k-points) and 10 s (bands at 58 k-points) on 16 vCPUs (AMD EPYC).", "r²SCAN+rVV10+SOC single point with band energies (26 atoms, 16 k-points, bands at 11 k-points): 10 s on 16 vCPUs (AMD EPYC).", "Together these used 25 vCPU-minutes."]}}